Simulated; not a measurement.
{"formula": "Ba2YInS5", "space_group": "Cmc2_1", "property": "Seebeck coefficient against doping and temperature", "of": {"carriers": "holes"}, "method": {"name": "Boltzmann equation at a constant relaxation time, on HSE06's bands with spin–orbit coupling, as our own script fitted them to its levels and r²SCAN's", "program": "The DFT code and BoltzTraP2 26.3.1", "known_error": "In our only tests with gaps over 1 eV in r²SCAN, on three oxides and TiCoSb, whose gaps reach 2.2 eV, it fell short of all 14 measured coefficients, typically by a third. Our checks add no k-points between the lines that a note describes, so a value can occasionally be off by several times what they show, above all where many bands cross near an edge, as in a supercell."}, "notes": ["Each mass is that of one parabolic band with as many holes and the same conductivity or Seebeck coefficient.", "The values without an axis are for grains of all orientations side by side.", "While one sign of carrier conducts, the coefficient depends on how the relaxation time changes with energy, and not on its length. The second set of values has scattering in proportion to the density of states, which in doped crystals missed measurements by more, nearly always falling short, and sometimes had the wrong sign.", "Doping only moves the Fermi level in the static crystal's bands, which is crude at 10²¹ per cm³. Phonon drag and polarons are left out, and whether the crystal can be so doped or so heated isn't calculated.", "The remaining notes are on the crystal's structure and ground state.", "The gap in r²SCAN+rVV10 is typically 20 to 30% too narrow, by our tests."], "caution": "Some of these results are doubtful; see the notes after them.", "structure": {"cell": {"a": 4.12, "b": 17.97, "c": 12.887}, "sites": [["Ba", "4a", 0, 0.115, 0], ["Ba", "4a", 0, 0.1343, 0.3705], ["Y", "4a", 0, 0.2121, 0.6645], ["In", "4a", 0, 0.4518, 0.2411], ["S", "4a", 0, 0.0508, 0.6323], ["S", "4a", 0, 0.2893, 0.0269], ["S", "4a", 0, 0.3154, 0.3087], ["S", "4a", 0, 0.3581, 0.6821], ["S", "4a", 0, 0.4944, 0.9116]], "relaxed_in": "r²SCAN+rVV10", "starting_structure": "a calculated one from the Alexandria database"}, "values": {"net_doping_per_cm3": [1e+18, 1e+19, 1e+20, 1e+21], "seebeck_coefficient_microvolt_per_K": {"300 K": [530, 336, 167, 68], "600 K": [663, 466, 276, 125], "900 K": [736, 538, 343, 167]}, "seebeck_coefficient_with_scattering_by_density_of_states_microvolt_per_K": {"300 K": [448, 253, 84, 6], "600 K": [564, 366, 177, 41], "900 K": [637, 439, 245, 82]}, "seebeck_coefficient_by_axis_microvolt_per_K": {"a": {"300 K": [569, 375, 204, 98], "600 K": [720, 523, 332, 171], "900 K": [793, 594, 398, 214]}, "b": {"300 K": [514, 319, 150, 50], "600 K": [632, 434, 244, 81], "900 K": [688, 490, 294, 109]}, "c": {"300 K": [550, 355, 181, 65], "600 K": [674, 477, 286, 134], "900 K": [745, 547, 352, 175]}}, "conductivity_over_relaxation_time_1e18_per_ohm_m_s": {"300 K": [0.022, 0.21, 1.8, 11], "600 K": [0.014, 0.14, 1.3, 9.8], "900 K": [0.01, 0.1, 1.0, 8.4]}, "conductivity_over_relaxation_time_by_axis_1e18_per_ohm_m_s": {"a": {"300 K": [0.011, 0.11, 1.1, 11], "600 K": [0.011, 0.11, 1.1, 10], "900 K": [0.01, 0.1, 1.0, 10]}, "b": {"300 K": [0.041, 0.4, 3.2, 16], "600 K": [0.023, 0.22, 2.0, 12], "900 K": [0.014, 0.14, 1.3, 9.0]}, "c": {"300 K": [0.012, 0.12, 1.1, 7.2], "600 K": [0.0091, 0.091, 0.87, 6.7], "900 K": [0.0071, 0.071, 0.69, 5.9]}}, "fermi_level_below_the_valence_band_top_eV": {"300 K": [-0.09, -0.03, 0.04, 0.16], "600 K": [-0.27, -0.15, -0.02, 0.14], "900 K": [-0.47, -0.29, -0.11, 0.1]}, "conductivity_mass_in_electron_masses": {"300 K": [1.3, 1.3, 1.6, 2.5], "600 K": [2.0, 2.0, 2.1, 2.9], "900 K": [2.7, 2.7, 2.8, 3.4]}, "seebeck_mass_in_electron_masses": {"300 K": [1.3, 1.4, 1.5, 2.3], "600 K": [1.9, 1.9, 2.0, 2.4], "900 K": [2.2, 2.2, 2.2, 2.4]}, "highest_power_factor_over_relaxation_time_1e10_W_per_m_K2_s": {"300 K": 5.6, "600 K": 15, "900 K": 24}, "doping_at_that_power_factor_per_cm3": {"300 K": 4e+20, "600 K": 8e+20, "900 K": 1e+21}, "seebeck_coefficient_at_that_power_factor_microvolt_per_K": {"300 K": 101, "600 K": 140, "900 K": 167}, "gap_of_these_bands_eV": 2.69}, "ground_state": {"method": "r²SCAN+rVV10", "program": "dft", "energy_above_hull_meV_per_atom": 5, "magnetic_order": "none"}, "notes_on_the_results": {"notes": ["The bands are r²SCAN's, corrected by a fit to HSE06's own levels at 36 k-points. Near the edges the fit misses a point that is left out of it by about 2 meV, on average.", "The bands have a gap of 2.69 eV, against a gap of 2.14 eV in r²SCAN with spin–orbit coupling.", "The sums count the calculated bands' states within 1.2 eV of the band edges, with BoltzTraP2's limit on the Fermi function's argument (fd._FD_XMAX) set to 60. For the second set, our script finds the mean squared velocity at each energy in bins of 0.005 meV, on up to eight randomly shifted k-meshes.", "BoltzTraP2 interpolated the bands from 231 k-points that symmetry leaves distinct, and misses further points near the edges by about 1 meV. The crystal's lattice planes lie up to 12.9 Å apart, so each k-point near a band edge was put on a line of 12 across the zone, at right angles to those planes. As a check, the sums were repeated with lines of half as many, and with a Fourier series that is smoother from one line to the next, each time with other random shifts. That changes the given tables of Seebeck coefficients and conductivities by 4% or less, with a coefficient's size taken as at least 86 μV/K and at most 500.", "The highest power factor is sought among the dopings of 10¹⁷ to 10²¹ per cm³ that give the coefficient the carriers' own sign, and leave the Fermi level within 0.5 eV of the gap. At 900 K it is still rising at one of those limits."]}, "run_times": {"this_property": ["r²SCAN single point (18 atoms, 20 k-points): 20 s on 4 vCPUs (AMD EPYC).", "r²SCAN single point (18 atoms, 120 k-points): 22 s on 16 vCPUs (AMD EPYC).", "r²SCAN single point with band energies (18 atoms, 20 k-points, bands at 48 k-points): 25 s on 16 vCPUs (AMD EPYC).", "r²SCAN single point with band energies (18 atoms, 20 k-points, bands at 4 k-points): 21 s on 4 vCPUs (AMD EPYC).", "r²SCAN+SOC single point with band energies, 5 runs (18 atoms, 20 k-points): from 15 s (bands at 9 k-points) to 64 s (bands at 28 k-points) on 16 vCPUs, summing to 3.9 min.", "Gaussian-process model of a hybrid's correction to the bands, 3 runs: 1 s each on 4 vCPUs (AMD EPYC), summing to 3 s.", "HSE06+SOC single point with band energies, 3 runs (18 atoms, 10 k-points, light settings): from 4.3 min (bands at 9 k-points) to 6.2 min (bands at 12 k-points) on 32 vCPUs (Intel Xeon), summing to 16 min.", "r²SCAN+SOC single point with band energies, 2 runs (18 atoms, 20 k-points): 94 s (bands at 68 k-points) and 18 min (bands at 69 k-points) on 16 vCPUs (Intel Xeon).", "BoltzTraP2, band interpolation and Boltzmann transport, 3 runs (18 atoms, 38 bands): from 31 s (168 irreducible k-points) to 48 s (231 irreducible k-points) on 4 vCPUs (AMD EPYC), summing to 1.9 min.", "Together these used 15 vCPU-hours."]}}